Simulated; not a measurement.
{"formula": "Lu(NO3)(OH)2", "space_group": "P2_1", "property": "band gap", "method": {"name": "HSE06, without phonons or spin–orbit coupling, but for the values that name the coupling", "program": "dft", "known_error": "In our tests on crystals other than halides to which it gave 4 to 6 eV, HSE06 missed 14 measured band gaps by 0.4 eV on average, nearly always too narrow, and 28 edges of absorption by as much, either way."}, "notes": ["The nitrate ion also absorbs light near 4.1 eV, by an excitation within the ion, which a band gap leaves out (in water at 303 nm: Holliman et al., 2017, Sci. Rep. 7, 11105).", "HSE06's band edges were sought on its k-mesh, at points where the ground state's bands lie at or near their edges, and where its own levels pointed to a narrower gap. So a place that symmetry doesn't fix is usually taken from those bands, and is only rough.", "Coordinates of k are in the reciprocal axes of the conventional cell."], "values": {"band_gap_eV": 5.61, "gap_type": "direct", "valence_top_at": "near k = (0.4, 0.36, −0.26)", "conduction_bottom_at": "near k = (0.4, 0.36, −0.26)", "least_direct_gap_eV": 5.61, "band_gap_with_spin_orbit_eV": 5.56}, "structure": {"cell": {"a": 6.131, "b": 3.543, "c": 7.685, "beta": 95.65}, "sites": [["Lu", "2a", 0.2393, 0, 0.4121], ["N", "2a", 0.2781, 0.3493, 0.08], ["H", "2a", 0.0916, 0.0073, 0.7535], ["H", "2a", 0.3315, 0.4841, 0.6908], ["O", "2a", 0.017, 0.0103, 0.6366], ["O", "2a", 0.1455, 0.0866, 0.101], ["O", "2a", 0.311, 0.4693, 0.9369], ["O", "2a", 0.3763, 0.4934, 0.5739], ["O", "2a", 0.38, 0.4828, 0.2203]], "relaxed_in": "r²SCAN+rVV10", "starting_structure": "a guess, made by putting other elements into another crystal's structure, and relaxing or resizing it with learned potentials"}, "ground_state": {"method": "r²SCAN+rVV10", "program": "dft", "energy_above_hull_meV_per_atom": 0, "band_gap_eV": 4.12, "magnetic_order": "none"}, "notes_on_the_results": {"notes": ["The conduction bands are as low at a point near k = (0.48, 0.33, −0.47), to within 0.01 eV.", "The gap with spin–orbit coupling is HSE06's, less the 0.05 eV that the coupling takes from the gap in r²SCAN on this structure."]}, "run_times": {"this_property": ["HSE06 single point with band energies (18 atoms, 36 k-points, bands at 7 k-points): 34 s on 16 vCPUs (Intel Xeon).", "r²SCAN single point (18 atoms, 60 k-points): 9 s on 4 vCPUs (AMD EPYC).", "r²SCAN single point (18 atoms, 240 k-points): 7 s on 16 vCPUs (AMD EPYC).", "r²SCAN single point with band energies (18 atoms, 60 k-points, bands at 119 k-points): 30 s on 16 vCPUs (Intel Xeon).", "r²SCAN single point with band energies (18 atoms, 60 k-points, bands at 31 k-points): 12 s on 4 vCPUs (AMD EPYC).", "r²SCAN+SOC single point with band energies (18 atoms, 60 k-points, with a search for the band edges over many further k-points): 21 s on 16 vCPUs (AMD EPYC).", "Together these used 26 vCPU-minutes.", "Of these, the runs added for a study of the band edges with spin–orbit coupling (methods run: r²SCAN, r²SCAN+SOC) used 17 vCPU-minutes.", "A calculation may also rest on runs that weren't added for it."]}}